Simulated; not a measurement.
{"formula": "CsK2CdBr5", "space_group": "I4/mcm", "property": "orbital make-up of the electronic states", "method": {"name": "r²SCAN+rVV10, with Löwdin's projections of the states", "program": "our DFT code", "known_error": "In our tests on 61 crystals, our DFT code and VASP agreed within 0.05 eV on a centre and 1 point on a share nine times in ten, but another choice of orbitals often changes a share by 10 to 60% of itself, and typically moves a centre by 0.1 eV, or by 0.3 for an early metal's d and 0.7 for a metal's p."}, "notes": ["Our DFT code projects the states on free atoms' orbitals, made orthogonal by Löwdin's method, and our own script averages over energy, so counts and shares are approximate.", "A shell's centre is the mean energy of the middle 80% of its filled states, over all its element's atoms, and its marks are the means around their 10% and 90% points. Its count includes its share of the bonds, so a formally empty shell has one too.", "In our tests against measurement (in arXiv:1505.05245 and arXiv:2007.11150), r²SCAN put the d states of Zn and Cd 1.6 to 3.2 eV too high.", "Energies are from the valence-band top, and states are counted down to −17 eV. A shell may have gaps between its marks, so its centre is a mean and needn't be a level. Weight in a distant band can pull a mark far out, and the centre too.", "The shares of the highest filled and the lowest empty state are means over any states that are degenerate with them. Those within 0.3 eV can differ, since a flatter band nearby can outweigh that state.", "The empty d shell of Cs isn't projected on, so the other atoms' shares take in part of that weight.", "These states are calculated without spin–orbit coupling, which would split Br 4p and Cs 5p.", "The remaining notes are on the crystal's structure and ground state.", "The gap of a halide in r²SCAN+rVV10 is typically 25 to 35% too narrow, by our tests."], "caution": "Some of these results are doubtful; see the notes after them.", "structure": {"cell": {"a": 8.937, "c": 15.373}, "sites": [["Cs", "4a", 0, 0, 0.25], ["K", "8h", 0.1554, 0.6554, 0], ["Cd", "4b", 0, 0.5, 0.25], ["Br", "4c", 0, 0, 0], ["Br", "16l", 0.1552, 0.6552, 0.3596]], "relaxed_in": "r²SCAN+rVV10", "starting_structure": "a calculated one from the Alexandria database"}, "values": {"filled_shells": {"Cs 5p": {"electrons_per_atom": 6.0, "centre_eV": -6.88, "lower_mark_eV": -6.9, "upper_mark_eV": -6.8}, "K 3p": {"electrons_per_atom": 6.0, "centre_eV": -12.44, "lower_mark_eV": -12.6, "upper_mark_eV": -12.3}, "Cd 4d": {"electrons_per_atom": 10.0, "centre_eV": -7.74, "lower_mark_eV": -7.8, "upper_mark_eV": -7.5}, "Br 4p": {"electrons_per_atom": 5.7, "centre_eV": -1.52, "lower_mark_eV": -2.9, "upper_mark_eV": -0.2}}, "shares_within_0.3_eV_of_the_valence_band_top_percent": {"Br 4p": 98, "the rest": 2}, "shares_within_0.3_eV_of_the_conduction_band_bottom_percent": {"Br 4p": 19, "the rest": 81}, "shares_of_the_highest_filled_state_percent": {"Br 4p": 99, "the rest": 1}, "shares_of_the_lowest_empty_state_percent": {"Br 4p": 15, "the rest": 85}}, "ground_state": {"method": "r²SCAN+rVV10", "program": "our DFT code", "energy_above_hull_meV_per_atom": 24, "magnetic_order": "none"}, "notes_on_the_results": {"notes": ["The highest energy at which Cs 5p holds most of the states is −6.76 eV, and the next band begins 2.60 eV above that. The highest energy at which K 3p holds most of the states is −12.06 eV, and the next band begins 4.25 eV above that.", "The rest of the states lies in shells that aren't named, such as most elements' outer s, or in no orbital, as between the atoms. At the conduction-band bottom it is so large that the named shells are a poor description. Most metals' empty p shells aren't projected on, so their neighbours' counts and shares take in part of that weight."]}, "run_times": {"this_property": ["Our DFT code, r²SCAN+rVV10 single point with density of states (18 atoms, 4×4×4 k-mesh, 8×8×8 k-mesh for the density of states): 71 s on 16 vCPUs (Intel Xeon)."]}}